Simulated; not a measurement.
{"formula": "YAm5N6", "space_group": "C2/m", "property": "Bader charges", "method": {"name": "r²SCAN, with Bader's analysis of the density", "program": "our DFT code", "known_error": "In our tests on over 100 crystals, our DFT code's and VASP's mean charges of an element differed by 0.01 e in the median, and by about 0.3 e at most, in perchlorates, where our DFT code's match a calculation with all the electrons."}, "notes": ["A Bader charge is not an oxidation state: in a salt it's usually smaller, and in an alloy it also counts how the atoms share the space.", "Our own script averages the atoms' charges, and gives any maximum of the density on a bond between two like atoms of a non-metal or metalloid to those atoms.", "Electrons between the atoms, as in an electride, count as an atom's unless the density has a maximum there.", "The values leave out spin–orbit coupling.", "The remaining notes are on the crystal's structure and ground state.", "Nearly all the compounds of Am from which the hull is built are copies of like elements' compounds, so a missing competing phase is likelier than usual.", "A partly filled 5f shell has several states in r²SCAN, and a calculation can end in one that is up to 0.1 eV per atom above the lowest, with another gap and another ranking of the magnetic orders. In our tests, r²SCAN's volumes for metals with moments on americium ran from 4 to 15% too large. In our tests against measurement, r²SCAN bound trivalent americium too weakly, by about 0.8 eV for each Am atom, and tetravalent by 0.4. So it can make americium divalent where it really isn't.", "The ground state's moments on americium are the spins alone, without the orbital moments that spin–orbit coupling brings. In trivalent americium, the usual kind, the orbital moment cancels the spin, so americium may really have no moment.", "DFT can miss strong correlation in the 5f bands of americium, so the real states at the Fermi level may be quite different.", "r²SCAN can give a metal moments that are too large, or that the real one lacks, and can choose the wrong order."], "caution": "The crystal's structure or ground state is in some doubt; see the notes after the results.", "structure": {"cell": {"a": 6.103, "b": 10.567, "c": 6.101, "beta": 109.46}, "sites": [["Y", "2a", 0, 0, 0], ["Am", "2d", 0, 0.5, 0.5], ["Am", "4g", 0, 0.3333, 0], ["Am", "4h", 0, 0.1669, 0.5], ["N", "4i", 0.2478, 0, 0.749], ["N", "8j", 0.2487, 0.1663, 0.2483]], "relaxed_in": "r²SCAN", "starting_structure": "a guess, made by putting other elements into another crystal's structure, with its cell estimated from like compounds, by learned potentials and a fit to DFT's volumes"}, "values": {"mean_charges_e": {"Y": 1.94, "Am": 1.64, "N": -1.69}, "mean_basin_volumes_Å3": {"Y": 13.4, "Am": 17.9, "N": 13.8}}, "ground_state": {"method": "r²SCAN", "program": "our DFT code", "energy_above_hull_meV_per_atom": 12, "magnetic_order": "ferromagnetic"}, "notes_on_the_results": {"notes": ["The remaining notes are on the crystal's structure and ground state.", "Spin–orbit coupling takes the ground state's density of states at the Fermi level from 0.82 to 1.10 per eV per atom. So large a change may come from a sharp peak, and is then unreliable."]}, "run_times": {"this_property": ["Our DFT code, r²SCAN single point with Bader charges (12 atoms, 8×8×8 k-mesh, spin-polarised): 2.2 min on 16 vCPUs (Intel Xeon)."]}}